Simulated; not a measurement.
{"title": "Selective deposition: a molecule's loss from a full layer of HCOOH [formic acid] on methylated amorphous SiO₂ (a model of SiOCH), with 2.8 Si–CH₃ and 1.4 OH per nm², by H₂ [hydrogen]", "notation": "A star marks what is bound to the surface. Where an atom or a bond is called the face's, it may be the layer's.", "scope": "Only a few sorts of loss were searched, and “the by-product” is whatever leaves the layer. No other isomer of what leaves was searched.", "series": [{"series": "Selective deposition: a molecule's loss from a layer of HCOOH [formic acid] on each surface, by H₂ [hydrogen]", "what_changes": "the surface"}, {"series": "Selective deposition: a molecule's loss from a layer of each inhibitor on methylated amorphous SiO₂ (a model of SiOCH), with 2.8 Si–CH₃ and 1.4 OH per nm², by H₂ [hydrogen]", "what_changes": "the inhibitor"}, {"series": "Selective deposition: a molecule's loss from a layer of HCOOH [formic acid] on methylated amorphous SiO₂ (a model of SiOCH), with 2.8 Si–CH₃ and 1.4 OH per nm², by each co-reactant", "what_changes": "the co-reactant"}], "method": {"slab": "The slab was cut from a glass that the learned potential PET-MAD-S 1.6 quenched from the melt, and that r²SCAN+rVV10 relaxed to zero stress. Its lower part is held, and the cut bonds there are capped with H or OH. That potential chose which silanols to condense, and CH₃ then took the place of four of the six OH that were left. One OH lies in the open, and the other is sheltered, on a Si that also bears a CH₃. r²SCAN+rVV10 relaxed that, and found none of a learned potential's annealed forms lower. It carries a layer of CHO₂ from HCOOH, held by O–Si bonds, in place of some of the face's OH (HCOOH + OH* → CHO₂* + H₂O), with 2 in the cell, or 1.4 per nm². Learned potentials proposed that packing, and it's full by our own criterion. For each sort of loss up to three molecules were tried, from the half that the potential finds better held (or the nearest pairs, for a disulfide), and the easiest is given. A weaker one may go sooner, and the last ones later. For this record DFT relaxed all but the 34 held atoms of the slab's 113 (Si₂₉C₆H₂₀O₅₈), in a periodic cell of 12.05 by 12.04 Å at 91° (1.45 nm²) that is 27.5 Å high.", "dft": "Plane-wave PAW DFT in our DFT code, with a cutoff of 540 eV (around which the plane waves fade out), the Γ point alone, Gaussian smearing of 0.01 eV and a dipole correction. Each gas is one molecule in a box, at the same cutoff. Structures were converged on r²SCAN+rVV10's own forces, to 0.03 eV/Å unless a doubt says otherwise, by our optimiser, in which a learned potential only chooses the next point. Each energy is then a single point with a search for lower electronic states, magnetic ones included. The values in HSE06-D3(BJ), optB88-vdW, rev-vdW-DF2 and ωB97M-V are such single points on r²SCAN+rVV10's structures, and not those methods' own minima or saddles. VASP 6.6.1 repeated r²SCAN+rVV10's single points, with its own PAW datasets and a cutoff of 600 eV.", "search_for_poses": "The bound state is the lowest unreacted one that the searches for reactions met, so only places near the reacting sites were tried.", "search_for_reactions": "The sorts of reaction were chosen by rule, from the molecule's groups and the face's sites. Each was searched with the potential PET-MAD (PET-MAD-S 1.6, learned from r²SCAN without spin), with D3(BJ) added, from many docked starts at a few sites of each kind, by climbing from half-made bonds and by driving them. DFT followed the likeliest paths of the likeliest sorts, going by their tops and by how firmly their products are held. A product is its own path's, and a lower one may lie at another site. A saddle has a negative curvature in DFT, and was followed down on both sides. No barrier was searched for between the gas, the bound state and a path's own start. A lower path, or another reaction altogether, may exist.", "warnings": "The optimiser's points go through the program's interface for dynamics, which can warn of a trajectory's energy whenever the search jumps to an unrelated structure. A real change of electronic state at a given structure shows against its single point, and is then listed as a doubt.", "states": "All of these are r²SCAN+rVV10's, unless a key names another method. An atom's number is its place in the cell, and a bonded neighbour is any atom within about 1.3 times the sum of the covalent radii, which at a saddle can be a mere contact. Energies count from the surface before the step, with any arriving gas far away. An imaginary wavenumber is from DFT's curvature along a direction that the optimiser's model gave, so its size is a lower limit. A slab's gap and edges are those of the whole thin slab at its k-points, surface states and underside included, so they aren't the material's own. Where a molecule has no bound empty level, its LUMO is a state of its box. The dipole is the whole cell's, and is positive where its positive end is on top. Lists of vibrations hold the other atoms still, and so can give a smaller imaginary one. Positions are those of the molecule and the atoms that hold it, with the vacuum along +z."}, "known_errors": ["This method's transition states missed our check against measurements: r²SCAN+rVV10 put 18 of 19, mostly of small molecules on silicon and metals, lower against the gas than experiments do, and was off by 0.38 eV on average (76% of their mean size, or 3.7 decades in a rate at 250 °C), and rev-vdW-DF2 by 0.30 eV (59%). A second check judged r²SCAN+rVV10's mean errors by pass marks that we fixed beforehand. Its measurements are mostly of small molecules, and its desorptions mostly of weakly bound ones, near 200 K. The 55 free-energy barriers to desorption from metals were 22% off, mostly too high, which passes, but is no better than guessing one value for all (rev-vdW-DF2 was 30% off, mostly too low, and misses). Without Au and Ag r²SCAN+rVV10's error is 32%, which would miss. The 31 on bare oxides and graphite were 18% off, which passes (rev-vdW-DF2 was 29% off, and misses). The 20 prefactors of desorption were 1.5 decades off, mostly too high, which only just passes, but is no better than guessing one value for all. The 16 free-energy barriers to a first reaction on metals were 26% off, mostly too low, which misses (rev-vdW-DF2 was 26% off, mostly too low, and misses). The 14 free-energy barriers to a layer's decomposition on metals were 51% off, mostly too high, which misses, and is no better than guessing one value for all (rev-vdW-DF2 was 50% off, and misses). The worst was four times too high, in a perfect layer that left its fragments no free site, and 3 more layers gave no value. The 10 chances that a precursor reacts at a collision were 4.2 decades off, too high in 8, which misses, and is no better than guessing one value for all (rev-vdW-DF2 was 4.0 decades off, too high in 8, and misses). About half of those references are our estimates from the dose that saturates a face, whereas the calculation is for its best site. The 12 chances that H₂ or CH₄ reacts at a collision with a metal were 1.6 decades off, too high in 12, which passes (rev-vdW-DF2 was 1.0 decades off, too high in 10, and passes). The 43 full layers' densities were 27% off, which misses. On metals the outcome was right for 42 of 43 molecules that react on heating, and 18 of 27 that leave whole, which misses. Another 5 of its slowest cases hadn't ended. No rate was checked for a precursor of Mo, Ru or Hf, on a native oxide, or for any precursor on a layer.", "Outside the rates, energies are electronic ones, extrapolated to no smearing, with no zero-point, thermal or entropy terms and no spin–orbit coupling. They hold for this slab and coverage, and the slab's size wasn't varied for this case.", "The layer is one small, perfect patch, and its neighbours' rearranging adds noise to every energy. A molecule beside a gap, a step or an earlier loss may go much sooner. One that has made further bonds to the face or to its neighbours, which this layer leaves out, may go much later.", "These are calculated steps on ideal slabs, and no forecast of whether or where a film grows, even where the methods agree. A rule that we built on such steps called 22 of 50 published cases of selective deposition rightly (44%), where always saying “no selectivity” gets 25.", "The SiOCH slab may not be in its lowest form. "], "doubts": ["This is one patch of 1.5 nm² of one glass, whose sites differ from each other and from other patches'. It has strained small rings, and hollows about 5 Å deep. Its methyls are all on top, where a real low-k film also has them inside, and often pores.", "Some of these results are doubtful; see the notes after them."], "binding": {"value": {"quantity": "adsorption energy, which is negative where it binds. With its sign turned it's the barrier to desorption, if none lies in the way of adsorption", "eV": {"r²SCAN+rVV10": -0.07, "HSE06-D3(BJ)": -0.11, "optB88-vdW": -0.13, "rev-vdW-DF2": -0.1, "ωB97M-V": -0.1, "r²SCAN+rVV10 in VASP": -0.08}, "agreement": "The slab's 5 methods with dispersion agree on the sign, and span 0.06 eV, about a value near zero."}, "held_by": "no bond or hydrogen bond, going by distances", "shortest_distances_Å": {"its H to the face's O": 2.98}, "states": {"the surface alone": {"bonded_neighbours_Å": {"O77": "Si69 1.60, Si74 1.61", "H97": "C94 1.09"}, "bader_charges_e": {"O77": -1.68, "H97": 0.03}, "gap_eV": {"r²SCAN+rVV10": 5.64, "HSE06-D3(BJ)": 7.04}, "band_edges_from_the_vacuum_eV": {"r²SCAN+rVV10": {"highest_filled": -7.33, "lowest_empty": -1.69}, "HSE06-D3(BJ)": {"highest_filled": -8.23, "lowest_empty": -1.2}}, "dipole_e_Å": -0.09}, "the free molecule": {"bonded_neighbours_Å": {"H114": "H115 0.74", "H115": "H114 0.74"}, "bader_charges_e": {"H114": 0.0, "H115": 0.0}, "homo_lumo_gap_eV": {"r²SCAN+rVV10": 10.91, "HSE06-D3(BJ)": 11.49}}, "the bound molecule": {"bonded_neighbours_Å": {"O77": "Si69 1.60, Si74 1.61", "H97": "C94 1.09", "H114": "H115 0.74", "H115": "H114 0.74"}, "bader_charges_e": {"O77": -1.69, "H97": 0.04, "H114": -0.01, "H115": 0.01, "sum over the atoms from the gas": 0.0}, "gap_eV": {"r²SCAN+rVV10": 5.63, "HSE06-D3(BJ)": 7.03}, "dipole_e_Å": -0.09}}, "vibrations": {"method": "r²SCAN+rVV10, harmonic, with imaginary wavenumbers written as negative", "moving_atoms": "H2", "zero_point_energy_less_the_reactants_eV": 0.04, "wavenumbers_per_cm": [4390, 214, 185, 155, 91, 32]}, "positions_Å": "Si69 18.18 -0.82 14.36; Si74 19.28 1.93 14.86; O77 18.21 0.72 14.81; C94 18.81 2.79 16.42; H97 17.74 2.59 16.54; H114 15.44 2.88 14.79; H115 15.62 2.18 14.95"}, "reactions": [{"sort": "the group's replacement by the co-reactant", "equation": "CHO₂* + H₂ → HCOOH + H*", "reacting_bonds": {"where_the_path's_search_began": "at a Si atom bonded to four O, for the first molecule that was tried", "bonds_to_form": ["H115–O110", "H114–Si71"], "bonds_to_break": ["H114–H115", "O112–Si71"]}, "outcome": "One saddle was found on the path.", "values": [{"quantity": "barrier, from the bound molecule to the highest saddle", "eV": {"r²SCAN+rVV10": 1.82, "HSE06-D3(BJ)": 1.82, "optB88-vdW": 1.89, "rev-vdW-DF2": 1.78, "ωB97M-V": 2.03, "r²SCAN+rVV10 in VASP": 1.82}, "agreement": "The slab's 5 methods with dispersion span 0.25 eV, or 14% of r²SCAN+rVV10's value."}, {"quantity": "energy of the highest saddle, from the reactants apart", "eV": {"r²SCAN+rVV10": 1.74, "HSE06-D3(BJ)": 1.72, "optB88-vdW": 1.76, "rev-vdW-DF2": 1.68, "ωB97M-V": 1.94, "r²SCAN+rVV10 in VASP": 1.74}, "agreement": "The slab's 5 methods with dispersion agree on the sign, and span 0.26 eV, or 15% of r²SCAN+rVV10's value."}, {"quantity": "reaction energy with all the products on the surface, from the reactants apart", "eV": {"r²SCAN+rVV10": 0.72, "HSE06-D3(BJ)": 0.59, "optB88-vdW": 0.67, "rev-vdW-DF2": 0.65, "ωB97M-V": 0.68, "r²SCAN+rVV10 in VASP": 0.7}, "agreement": "The slab's 5 methods with dispersion agree on the sign, and span 0.13 eV, or 18% of r²SCAN+rVV10's value."}, {"quantity": "reaction energy with the by-product in the gas, from the reactants apart", "eV": {"r²SCAN+rVV10": 1.05, "HSE06-D3(BJ)": 0.89, "optB88-vdW": 1.02, "rev-vdW-DF2": 0.9, "ωB97M-V": 1.02, "r²SCAN+rVV10 in VASP": 1.04}, "agreement": "The slab's 5 methods with dispersion agree on the sign, and span 0.16 eV, or 15% of r²SCAN+rVV10's value."}, {"quantity": "desorption energy of the by-product, which includes the surface's relaxation afterwards, with no barrier searched for", "eV": {"r²SCAN+rVV10": 0.33, "HSE06-D3(BJ)": 0.3, "optB88-vdW": 0.36, "rev-vdW-DF2": 0.25, "ωB97M-V": 0.34, "r²SCAN+rVV10 in VASP": 0.33}, "agreement": "The slab's 5 methods with dispersion agree on the sign, and span 0.11 eV, or 33% of r²SCAN+rVV10's value."}], "states": [{"state": "the path's start", "is": "a minimum", "energy_eV": -0.07, "lengths_Å": {"H115–O110": 3.27, "H114–Si71": 5.66, "H114–H115": 0.74, "O112–Si71": 1.67}, "bonded_neighbours_Å": {"Si71": "O65 1.60, O78 1.61, O66 1.63, O112 1.67", "O110": "C111 1.20", "O112": "C111 1.34, Si71 1.67", "H114": "H115 0.74", "H115": "H114 0.74"}, "bader_charges_e": {"Si71": 3.35, "O110": -1.21, "O112": -1.42, "H114": -0.01, "H115": 0.01, "sum over the atoms from the gas": 0.0}, "gap_eV": {"r²SCAN+rVV10": 5.63, "HSE06-D3(BJ)": 7.03}, "dipole_e_Å": -0.09}, {"state": "the saddle", "is": "a saddle", "energy_eV": 1.74, "lengths_Å": {"H115–O110": 1.36, "H114–Si71": 1.73, "H114–H115": 0.9, "O112–Si71": 1.83}, "angles_deg": {"H114–H115–O110": 163, "H115–H114–Si71": 102, "O112–Si71–H114": 84}, "imaginary_wavenumber_per_cm": 723, "bonded_neighbours_Å": {"Si71": "O78 1.64, O65 1.65, O66 1.65, O112 1.83, H114 1.73", "O110": "C111 1.24", "O112": "C111 1.28, Si71 1.83", "H114": "H115 0.90, Si71 1.73", "H115": "H114 0.90"}, "bader_charges_e": {"Si71": 3.3, "O110": -1.17, "O112": -1.35, "H114": -0.46, "H115": 0.39}, "gap_eV": {"r²SCAN+rVV10": 5.37, "HSE06-D3(BJ)": 6.74}, "dipole_e_Å": 0.01}, {"state": "the path's end", "is": "a minimum", "energy_eV": 0.72, "lengths_Å": {"H115–O110": 0.97, "H114–Si71": 1.47, "H114–H115": 2.45, "O112–Si71": 3.31}, "bonded_neighbours_Å": {"Si71": "H114 1.47, O65 1.62, O78 1.62, O66 1.65", "O110": "H115 0.97, C111 1.34", "O112": "C111 1.20", "H114": "Si71 1.47", "H115": "O110 0.97"}, "bader_charges_e": {"Si71": 3.24, "O110": -1.15, "O112": -1.23, "H114": -0.71, "H115": 0.59}, "gap_eV": {"r²SCAN+rVV10": 5.5, "HSE06-D3(BJ)": 6.89}, "dipole_e_Å": -0.25}, {"state": "the surface after the step", "is": "a minimum", "lengths_Å": {"H114–Si71": 1.47}, "bonded_neighbours_Å": {"Si71": "H114 1.47, O65 1.62, O78 1.63, O66 1.65", "H114": "Si71 1.47"}, "bader_charges_e": {"Si71": 3.24, "H114": -0.71}, "gap_eV": {"r²SCAN+rVV10": 5.74, "HSE06-D3(BJ)": 7.1}, "band_edges_from_the_vacuum_eV": {"r²SCAN+rVV10": {"highest_filled": -7.49, "lowest_empty": -1.75}, "HSE06-D3(BJ)": {"highest_filled": -8.4, "lowest_empty": -1.29}}, "dipole_e_Å": -0.23}, {"state": "the leaving gas", "is": "a molecule of CH₂O₂", "lengths_Å": {"H115–O110": 0.97}, "bonded_neighbours_Å": {"O110": "H115 0.97, C111 1.34", "O112": "C111 1.20", "H115": "O110 0.97"}, "bader_charges_e": {"O110": -1.15, "O112": -1.21, "H115": 0.59}, "homo_lumo_gap_eV": {"r²SCAN+rVV10": 6.06, "HSE06-D3(BJ)": 7.47}}], "vibrations_at_its_top": {"method": "r²SCAN+rVV10, harmonic, with imaginary wavenumbers written as negative", "moving_atoms": "CH3O3Si", "zero_point_energy_less_the_reactants_eV": 0.15, "wavenumbers_per_cm": [3058, 2346, 1620, 1576, 1397, 1357, 1281, 1088, 1053, 1030, 814, 715, 671, 593, 502, 377, 342, 337, 292, 223, 145, 98, 67, -721]}, "positions_Å": {"the saddle": "O65 10.62 1.77 13.44; O66 10.57 -0.77 13.85; Si71 10.21 0.66 14.59; O78 8.73 1.28 14.93; O110 12.34 -0.51 16.34; C111 11.18 -0.69 16.75; O112 10.13 -0.18 16.21; H113 11.00 -1.30 17.65; H114 11.68 1.32 15.22; H115 12.07 0.58 15.58", "the surface after the step": "O65 10.69 1.89 13.42; O66 10.52 -0.72 13.87; Si71 10.24 0.78 14.50; O78 8.71 1.16 14.91; H114 11.06 0.91 15.71"}}], "rates": {"about": "Rates are by transition-state theory, from each named method's energies on r²SCAN+rVV10's structures, with a value for each temperature. The spread is the range of the methods' logarithms. rev-vdW-DF2 and optB88-vdW are close kin, so their agreement shows little. Gases are ideal, with their translation, rigid rotation, symmetry number and spin. Calculated vibrations are r²SCAN+rVV10's harmonic ones, of the whole molecule and of the surface's light atoms that it engages. A small imaginary one counts as real, and any under 50 cm⁻¹ is raised to that. Every site is taken to cover 0.2 nm², to match the calculated one, to ignore its neighbours and to trap each molecule that strikes it while it's empty. Desorption follows from that by detailed balance. “At once” marks a constant over kT/h, about 10¹³ s⁻¹, where this theory fails and no spread is given. A reaction's rate is how fast an unreacted site is converted for good, if that were its only reaction. A layer's group that leaves as a molecule counts as lost only once it's in the gas. The rate includes the wait for a molecule, so it can't exceed the collisions, and methods that all reach that limit may still differ on the barrier. Tunnelling, other conformers and a weakly bound molecule's free gliding are left out, so the spread isn't the whole error. These are single steps on an ideal face, and not rates of growth.", "celsius": [150, 250, 350, 450], "gas_pressure_Pa": 10, "log10_collisions_with_a_site_per_second": [5.3, 5.2, 5.2, 5.1], "the_whole_molecule": {"vibrations": "calculated", "entropy_of_adsorption_J_per_mol_K_at_250_C_and_1_bar": -60, "desorption": {"log10_prefactor_per_second_at_250_C": 12.1, "arrhenius_activation_energy_eV_at_250_C": {"rev-vdW-DF2": 0.0, "optB88-vdW": 0.04, "HSE06-D3(BJ)": 0.02, "ωB97M-V": 0.0}, "log10_rate_constant_per_second": {"r²SCAN+rVV10": [12.3, 12.3, 12.2, 12.2], "rev-vdW-DF2": [12.0, 12.1, 12.1, 12.0], "optB88-vdW": [11.6, 11.7, 11.8, 11.8], "HSE06-D3(BJ)": [11.9, 12.0, 12.0, 12.0], "ωB97M-V": [12.0, 12.1, 12.1, 12.0], "spread": [0.7, 0.6, 0.4, 0.4]}}, "log10_share_of_sites_taken_if_it_did_not_react": {"r²SCAN+rVV10": [-7.0, -7.1, -7.1, -7.0], "rev-vdW-DF2": [-6.8, -6.9, -6.9, -6.9], "optB88-vdW": [-6.3, -6.5, -6.6, -6.6], "HSE06-D3(BJ)": [-6.7, -6.8, -6.8, -6.8], "ωB97M-V": [-6.8, -6.9, -6.9, -6.9], "spread": [0.7, 0.6, 0.5, 0.4]}}, "reactions": [{"equation": "CHO₂* + H₂ → HCOOH + H*", "vibrations": "calculated", "over_its_transition_state_from_the_bound_molecule": {"log10_prefactor_per_second_at_250_C": 9.1, "arrhenius_activation_energy_eV_at_250_C": {"r²SCAN+rVV10": 1.81, "rev-vdW-DF2": 1.78, "optB88-vdW": 1.89, "HSE06-D3(BJ)": 1.82, "ωB97M-V": 2.03}, "log10_rate_constant_per_second": {"r²SCAN+rVV10": [-12.5, -8.4, -5.6, -3.6], "rev-vdW-DF2": [-12.1, -8.0, -5.3, -3.3], "optB88-vdW": [-13.4, -9.1, -6.2, -4.1], "HSE06-D3(BJ)": [-12.6, -8.5, -5.6, -3.6], "ωB97M-V": [-15.1, -10.5, -7.3, -5.1], "spread": [3.0, 2.5, 2.0, 1.8]}}, "log10_reverse_rate_constant_per_second": {"r²SCAN+rVV10": [0.3, 2.4, 3.8, 4.8], "rev-vdW-DF2": [0.2, 2.2, 3.7, 4.7], "optB88-vdW": [-0.5, 1.7, 3.2, 4.3], "HSE06-D3(BJ)": [-1.0, 1.3, 2.9, 4.0], "ωB97M-V": [-2.5, 0.1, 1.9, 3.2], "spread": [2.8, 2.3, 1.9, 1.6]}, "desorption_of_its_by_product": {"log10_rate_constant_per_second": {"r²SCAN+rVV10": [12.8, "at once", "at once", "at once"], "rev-vdW-DF2": ["at once", "at once", "at once", "at once"], "optB88-vdW": [12.5, "at once", "at once", "at once"], "HSE06-D3(BJ)": ["at once", "at once", "at once", "at once"], "ωB97M-V": [12.7, "at once", "at once", "at once"]}}, "log10_chance_that_a_colliding_molecule_reacts_before_it_leaves": {"r²SCAN+rVV10": [-24.8, -20.6, -17.8, -15.7], "rev-vdW-DF2": [-24.1, -20.1, -17.3, -15.3], "optB88-vdW": [-25.0, -20.8, -17.9, -15.9], "HSE06-D3(BJ)": [-24.5, -20.4, -17.6, -15.6], "ωB97M-V": [-27.2, -22.5, -19.4, -17.1], "spread": [3.1, 2.4, 2.1, 1.8]}, "log10_rate_per_site_per_second": {"r²SCAN+rVV10": [-19.5, -15.4, -12.6, -10.6], "rev-vdW-DF2": [-18.9, -14.9, -12.2, -10.2], "optB88-vdW": [-19.7, -15.6, -12.8, -10.7], "HSE06-D3(BJ)": [-19.3, -15.2, -12.5, -10.5], "ωB97M-V": [-21.9, -17.3, -14.2, -12.0], "spread": [3.0, 2.4, 2.0, 1.8]}}]}, "notes_on_the_results": {"doubts": ["The layer is crowded, in that its weakest molecule gains 0.4 eV less than a lone one in r²SCAN+rVV10. Any one molecule's loss can relieve that, so a fast loss may only thin the layer."]}, "run_times": ["r²SCAN+rVV10 relaxation in our DFT code, with the learned potential PET-MAD choosing the steps, 5 runs (110 to 115 atoms): 43 to 98 s each on 16 vCPUs (AMD EPYC, Intel Xeon).", "r²SCAN+rVV10 single point in our DFT code, with a search for lower electronic states, 8 runs (110 to 115 atoms): 53 to 171 s each on 16 vCPUs (AMD EPYC, Intel Xeon).", "r²SCAN+rVV10 relaxation of a molecule in our DFT code, with the learned potential PET-MAD choosing the steps, 2 runs (2 to 5 atoms): 13 to 27 s each on 8 vCPUs (AMD EPYC).", "r²SCAN+rVV10 single point of a molecule in our DFT code, with a search for lower electronic states, 2 runs (2 to 5 atoms): 18 to 25 s each on 8 vCPUs (AMD EPYC).", "search for the step's paths with the learned potential PET-MAD and D3(BJ) (115 atoms): 3,360 s on 32 vCPUs (AMD EPYC).", "r²SCAN+rVV10 search for saddles and their ends in our DFT code, with the learned potential PET-MAD choosing the steps (115 atoms): 1,395 s on 16 vCPUs (Intel Xeon).", "anneals by molecular dynamics, and relaxations with a learned potential, and not DFT (110 atoms): 52 s on one shared H100.", "rev-vdW-DF2 single point of a molecule in our DFT code, with a search for lower electronic states, 2 runs (2 to 5 atoms): 10 to 20 s each on 8 vCPUs (AMD EPYC).", "optB88-vdW single point of a molecule in our DFT code, with a search for lower electronic states, 2 runs (2 to 5 atoms): 10 to 21 s each on 8 vCPUs (AMD EPYC).", "HSE06-D3(BJ) single point of a molecule in our DFT code, with a search for lower electronic states, 2 runs (2 to 5 atoms): 9 to 23 s each on 8 vCPUs (AMD EPYC).", "ωB97M-V single point of a molecule in our DFT code, with a search for lower electronic states, 2 runs (2 to 5 atoms): 25 to 63 s each on 8 vCPUs (AMD EPYC).", "rev-vdW-DF2 single point in our DFT code, with a search for lower electronic states (113 atoms): 115 s on 16 vCPUs (Intel Xeon).", "optB88-vdW single point in our DFT code, with a search for lower electronic states (113 atoms): 39 s on 16 vCPUs (AMD EPYC).", "HSE06-D3(BJ) single point in our DFT code, with a search for lower electronic states (113 atoms): 189 s on 16 vCPUs (AMD EPYC).", "ωB97M-V single point in our DFT code, with a search for lower electronic states (113 atoms): 922 s on 16 vCPUs (AMD EPYC).", "rev-vdW-DF2 single points on 4 structures in our DFT code, with a search for lower electronic states (115 atoms): 217 s on 16 vCPUs (AMD EPYC).", "optB88-vdW single points on 4 structures in our DFT code, with a search for lower electronic states (115 atoms): 160 s on 16 vCPUs (AMD EPYC).", "HSE06-D3(BJ) single points on 4 structures in our DFT code, with a search for lower electronic states (115 atoms): 1,452 s on 16 vCPUs (Intel Xeon).", "ωB97M-V single points on 4 structures in our DFT code, with a search for lower electronic states (115 atoms): 2,176 s on 16 vCPUs (AMD EPYC).", "r²SCAN+rVV10 force constants by finite differences in our DFT code, 6 runs (110 to 115 atoms): 103 to 574 s each on 16 vCPUs (AMD EPYC, Intel Xeon).", "r²SCAN+rVV10 force constants by finite differences in our DFT code, 2 runs (2 to 5 atoms): 25 to 103 s each on 8 vCPUs (AMD EPYC)."]}